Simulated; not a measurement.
{"formula": "La2Ir4AuSb3", "space_group": "P-4m2", "property": "Mössbauer parameters", "of": {"nucleus": "193Ir"}, "method": {"name": "r²SCAN", "program": "dft", "known_error": "These runs use's own PAW data, which differ from the ground state's."}, "notes": ["Spin–orbit coupling is left out, which can move the gradients at and beside Ir, Au and Sb. In our tests it moved some heavy elements' by next to nothing, and Bi's in Bi₂Se₃ by over half."], "values": {"sites": {"Ir1": {"isomer_shift_mm_per_s": -1.27, "quadrupole_splitting_mm_per_s": -1.96, "Vzz_1e21_V_per_m2": -12.7, "asymmetry": 0, "Vzz_axis": "along c"}, "Ir2": {"isomer_shift_mm_per_s": -1.31, "quadrupole_splitting_mm_per_s": -1.82, "Vzz_1e21_V_per_m2": -11.8, "asymmetry": 0, "Vzz_axis": "along c"}, "Ir3": {"isomer_shift_mm_per_s": -0.09, "quadrupole_splitting_mm_per_s": 2.0, "Vzz_1e21_V_per_m2": 11.9, "asymmetry": 0.76, "Vzz_axis": "at right angles to c"}}, "mean_isomer_shift_mm_per_s": -0.69}, "structure": {"cell": {"a": 4.403, "c": 11.032}, "sites": [["La", "2g", 0, 0.5, 0.2606], ["Ir", "1a", 0, 0, 0], ["Ir", "1b", 0.5, 0.5, 0], ["Ir", "2g", 0, 0.5, 0.6379], ["Au", "1c", 0.5, 0.5, 0.5], ["Sb", "1d", 0, 0, 0.5], ["Sb", "2g", 0, 0.5, 0.8668]], "relaxed_in": "r²SCAN", "starting_structure": "a calculated one from the Alexandria database"}, "ground_state": {"method": "r²SCAN", "program": "dft", "energy_above_hull_meV_per_atom": 64, "magnetic_order": "none"}, "notes_on_the_results": {"notes": ["The parameters are for atoms at rest. Velocities are for the γ ray of 73 keV. The splitting has the sign of eQVzz, for the ground level's tabulated quadrupole moment Q of +751 mb (Stone, IAEA, INDC(NDS)-0833, 2021). A site's number counts its element's sites in the structure's order.", "By Löwdin's projections in the DFT code, Ir1's d orbitals hold 8.20 electrons, and dxy + dx²−y² − (dxz + dyz)/2 − dz² is −0.18, with z along the axis of Vzz; Ir2's d orbitals hold 8.20 electrons, and dxy + dx²−y² − (dxz + dyz)/2 − dz² is −0.14, with z along the axis of Vzz; Ir3's d orbitals hold 8.25 electrons, and dxy + dx²−y² − (dxz + dyz)/2 − dz² is −0.06, with z along the axis of Vzz. These counts move charge from anions to cations, so they compare only between sites with like neighbours, and to about 0.03 electron. A positive imbalance makes Vzz more positive, but uneven p orbitals, which aren't counted, often outweigh it.", "The isomer shift is against Ir metal, from the density at the nucleus by a straight line that is fitted to the measured shifts of 7 sites. So few sites make the known error itself unsure, and five of them are complex ions, which we calculated in salts of our own choice."]}, "run_times": {"this_property": ["r²SCAN single point with electric field gradients (10 atoms, 1,960 k-points): 4.7 min on 4 vCPUs (Intel Xeon).", "r²SCAN single point with electric field gradients on a coarser k-mesh as a check (10 atoms, 800 k-points): 2.0 min on 4 vCPUs (Intel Xeon).", "r²SCAN single point (10 atoms, 384 k-points): 77 s on 4 vCPUs (Intel Xeon).", "Together these used 32 vCPU-minutes."]}}